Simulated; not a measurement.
{"formula": "HfP2S6", "space_group": "R3", "property": "lattice thermal conductivity", "of": {"temperature_K": 600}, "method": {"name": "the phonons' Boltzmann equation with three-phonon, four-phonon and isotope scattering, and wave-like tunnelling between branches, on forces from r²SCAN+rVV10", "program": "The DFT code, phono3py 4.13 and FourPhonon 1.3, with our own scripts for the force constants", "known_error": "In our test of r²SCAN+rVV10 near 300 K on 14 crystals of layers or chains, and none of molecules, it was typically a factor of 1.4 from the measured value, and mostly too high."}, "notes": ["The crystal is taken as perfectly ordered, and any mixing of its elements on one kind of site, as in a solid solution, would usually lower the conductivity, and greatly if their masses differ widely.", "The conductivity is a mean over directions, for the perfect lattice as it is at 0 K, whether or not that survives to this temperature.", "The force constants were fitted to the forces in 158 randomly displaced supercells, with Born charges found by perturbation theory with r²SCAN.", "Across weak bonds the value is the least sure: in three layered crystals, other random supercells moved it by 11 to 24%, and the ratio of the best direction to the worst by up to 37%.", "The strongest bonds set the cubic forces' share, which says little of a loosely held atom.", "The carriers' medians are weighted by the heat that each mode carries, and that of the free path needn't be the product of the other two. These medians follow whichever modes still carry the heat, so more scattering can raise them.", "The carriers' speed along a direction is only its part that way, and the figures that name no direction are of the mean.", "Branches are counted from the lowest at each wavevector.", "The phonons' mesh has 1,089 wavevectors, and a listed mode's share of the heat is that of all its equivalent wavevectors together. The modes nearest Γ also stand for the longer waves that the mesh misses, so their shares, and those of the lowest frequencies, depend on the mesh.", "Tunnelling between branches is in the conductivity, and is left out of the shares of the heat and of the medians.", "An element's sites are numbered in the order in which the structure lists them.", "Wavevectors q are in the reciprocal axes of the conventional cell.", "The values leave out spin–orbit coupling.", "The remaining notes are on the crystal's structure and ground state.", "The gap in r²SCAN+rVV10 is typically 20 to 30% too narrow, by our tests."], "values": {"conductivity_W_per_m_K": 2.6, "conductivity_by_axis_W_per_m_K": {"a": 3.5, "b": 3.5, "c": 0.77}, "isotopically_pure_conductivity_W_per_m_K": 2.6, "conductivity_in_100_nm_grains_W_per_m_K": 1.8, "conductivity_by_axis_within_one_100_nm_grain_W_per_m_K": {"a": 2.4, "b": 2.4, "c": 0.52}, "frequency_below_which_heat_is_carried_in_100_nm_grains_cm-1": {"50%": 47, "90%": 79}, "percent_of_heat_by_the_lowest_three_branches_in_100_nm_grains": 94, "lattice_thermal_diffusivity_mm2_per_s": 1.5, "isochoric_heat_capacity_MJ_per_m3_K": 1.7, "heat_carriers": {"median_free_path_nm": 32, "median_speed_km_per_s": 2.3, "median_lifetime_ps": 12, "percent_of_heat_capacity_that_carries_half_the_heat": 0.94}, "heat_carriers_along_the_best_direction": {"median_speed_km_per_s": 2.1, "median_lifetime_ps": 11, "percent_of_heat_capacity_that_carries_half_the_heat": 0.63}, "heat_carriers_along_the_worst_direction": {"median_speed_km_per_s": 1.5, "median_lifetime_ps": 25, "percent_of_heat_capacity_that_carries_half_the_heat": 0.15}, "frequency_below_which_heat_is_carried_cm-1": {"50%": 39, "90%": 75}, "percent_of_heat_by_frequency_cm-1": {"0 to 20": 14, "20 to 30": 25, "30 to 40": 13, "40 to 50": 14, "50 to 60": 9, "60 to 70": 11, "70 to 80": 9, "80 to 90": 2, "over 90": 4}, "percent_of_heat_by_branch": {"1": 22, "2": 31, "3": 43, "4": 1, "5": 0, "6": 1, "7 to 27": 3}, "modes_that_carry_the_most_heat": [{"branch": 3, "at": "q = (1/11, 0, 0)", "equivalent_wavevectors": 6, "frequency_cm-1": 26, "speed_km_per_s": 4.4, "lifetime_ps": 45, "percent_of_heat": 6.9}, {"branch": 2, "at": "q = (1/11, 0, 0)", "equivalent_wavevectors": 6, "frequency_cm-1": 16, "speed_km_per_s": 2.6, "lifetime_ps": 86, "percent_of_heat": 4.6}, {"branch": 3, "at": "q = (1/11, 0, 1/3)", "equivalent_wavevectors": 6, "frequency_cm-1": 27, "speed_km_per_s": 4.1, "lifetime_ps": 29, "percent_of_heat": 3.4}, {"branch": 3, "at": "q = (0, 1/11, 1/3)", "equivalent_wavevectors": 6, "frequency_cm-1": 27, "speed_km_per_s": 4.1, "lifetime_ps": 29, "percent_of_heat": 3.4}, {"branch": 1, "at": "q = (0, 1/11, 1/3)", "equivalent_wavevectors": 6, "frequency_cm-1": 17, "speed_km_per_s": 2.3, "lifetime_ps": 44, "percent_of_heat": 1.7}, {"branch": 2, "at": "q = (0, 1/11, 1/3)", "equivalent_wavevectors": 6, "frequency_cm-1": 19, "speed_km_per_s": 2.3, "lifetime_ps": 43, "percent_of_heat": 1.6}, {"branch": 3, "at": "q = (1/11, 1/11, 0)", "equivalent_wavevectors": 6, "frequency_cm-1": 43, "speed_km_per_s": 3.9, "lifetime_ps": 17, "percent_of_heat": 1.6}, {"branch": 1, "at": "q = (1/11, 0, 1/3)", "equivalent_wavevectors": 6, "frequency_cm-1": 17, "speed_km_per_s": 2.2, "lifetime_ps": 42, "percent_of_heat": 1.5}], "heat_capacity_weighted_anharmonic_linewidth_percent_of_frequency": 2.4, "cubic_forces_at_classical_thermal_displacements_percent_of_harmonic": 22, "four_phonon_percent_of_heat_carrying_phonons_scattering": 11, "tunnelling_percent_of_conductivity": 4}, "structure": {"cell": {"a": 6.117, "c": 19.374}, "sites": [["Hf", "3a", 0, 0, 0], ["P", "3a", 0, 0, 0.2765], ["P", "3a", 0, 0, 0.3893], ["S", "9b", -0.001, 0.3611, 0.751], ["S", "9b", 0.0008, 0.636, 0.5816]], "relaxed_in": "r²SCAN+rVV10", "starting_structure": "a calculated one from the Alexandria database"}, "ground_state": {"method": "r²SCAN+rVV10", "program": "dft", "energy_above_hull_meV_per_atom": 0, "magnetic_order": "none"}, "notes_on_the_results": {"notes": ["The conductivity would be 14% higher without four-phonon scattering, and 4% lower in the relaxation-time approximation.", "Our own correction for the longest sound waves, which phono3py's mesh samples poorly, gives 11% of the conductivity.", "The grains' walls are taken to scatter every phonon. The conductivity in grains includes 0.09 W/(m K) of tunnelling, which was calculated again with the walls' scattering added to the modes' widths. The values by axis within one grain include tunnelling.", "Tunnelling isn't calculated again for the mean values without four-phonon scattering and with one isotope of each element, but is held at 0.09 W/(m K).", "By the fitted force constants, the lowest optical mode at Γ is 102 cm⁻¹, with 67% of its kinetic energy on S (36% on S2 and 31% on S1) and 26% on Hf; and the lowest mode of the waves that double the cell, at q = (0, 0, 3/2), is 25 cm⁻¹, moving the atoms mostly perpendicular to c, with 44% of its kinetic energy on Hf, 42% on S (21% on S2 and 21% on S1) and 14% on P. Under 40 cm⁻¹ the fit can be off by tens of cm⁻¹, and can hide a weak instability. A mode can be low because its atoms are heavy, so these shares needn't show which atom is held most loosely.", "A separate calculation of its harmonic spectrum, by frozen waves, found no imaginary mode at its own wavevectors."]}, "run_times": {"this_property": ["Drawing of randomly displaced supercells: 1 s on 4 vCPUs (AMD EPYC).", "r²SCAN+rVV10 single point, 160 runs: from 5 s (27 atoms, 12 k-points) to 26 s (45 atoms, 9 k-points) on 16 vCPUs, summing to 35 min.", "r²SCAN+rVV10 single point, 2 runs (27 atoms, 9 k-points): 10 to 11 s each on 4 vCPUs (AMD EPYC).", "r²SCAN DFPT permittivity and Born charges with their ground state (9 atoms, 81 k-points, further k-points of its own for the field's response): 17 s on 16 vCPUs (Intel Xeon).", "phono3py and FourPhonon, phonon Boltzmann transport with three-phonon scattering and randomly sampled four-phonon processes, after a fit of force constants to given forces (9 atoms, 1,089 three-phonon q-points): 3.5 min on 16 vCPUs (AMD EPYC).", "Together these used 10 vCPU-hours."]}}